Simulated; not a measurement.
{"formula": "CsLiTlSb", "space_group": "R3m", "property": "spin–orbit splittings at the band edges", "method": {"name": "r²SCAN with spin–orbit coupling", "program": "dft", "known_error": "In our tests on 11 semiconductors with no atom heavier than tellurium, r²SCAN's split-off energies were typically 5% under the measured ones (in Carrier and Wei, arXiv:cond-mat/0403409), while its gaps are usually too narrow, and its spin splittings have had only one test against measurement (Sakano et al., arXiv:1205.3005)."}, "notes": ["The bands, and so the gap, were made self-consistent with spin–orbit coupling, with no atom moved.", "Coordinates of k are in the reciprocal axes of the conventional cell.", "The remaining notes are on the crystal's structure and ground state.", "Without spin–orbit coupling, a narrow gap in r²SCAN+rVV10 of a compound of Sb, Te, Hg or Tl can be too wide as well as too narrow.", "With spin–orbit coupling a gap in r²SCAN+rVV10 is usually too narrow, so it needn't be nearer the real one than the gap without."], "values": {"r²SCAN_gap_without_the_coupling_eV": 0.76, "r²SCAN_gap_with_the_coupling_eV": 0.49, "valence_top_at": "near k = (0.04, 0.04, 1.5)", "conduction_bottom_at": "near k = (0, 0.27, 0.39)", "valence_spin_splitting_meV": 170, "conduction_spin_splitting_meV": 250}, "structure": {"cell": {"a": 4.787, "c": 21.315}, "sites": [["Cs", "3a", 0, 0, 0], ["Li", "3a", 0, 0, 0.1969], ["Tl", "3a", 0, 0, 0.79], ["Sb", "3a", 0, 0, 0.5346]], "relaxed_in": "r²SCAN+rVV10", "starting_structure": "a calculated one from the Alexandria database"}, "ground_state": {"method": "r²SCAN+rVV10", "program": "dft", "energy_above_hull_meV_per_atom": 15, "magnetic_order": "none"}, "notes_on_the_results": {"notes": ["Without the coupling, neither edge is a threefold level that lies clear of the other bands, so no split-off energy is given.", "Spins at the valence edge: the band's two branches lie 171 meV apart. The edge lies 0.109 Å⁻¹ from the zone-boundary point k = (0, 0, 1.5), where time reversal makes them meet, and 178 meV higher than the band there. That is more than the splitting, so the edge has been moved by something else, and no linear coefficient describes it. Close to that point the band's branches part by 2αk, with α of 1.62 eV Å across [0 0 1] and next to nothing along it, which doesn't count as the edge's.", "Spins at the conduction edge: the band's two branches lie 247 meV apart. The edge is a valley away from the k-points at which time reversal makes them meet, so it has no linear coefficient. Of such points the band comes nearest to the edge at the zone-boundary point k = (0, 0, 1.5), 247 meV higher, near which its branches part by 2αk, with α of 1.07 eV Å across [0 0 1] and next to nothing along it."]}, "run_times": {"this_property": ["r²SCAN single point, 2 runs (4 atoms): 8 s (108 k-points) and 9 s (256 k-points) on 4 vCPUs (Intel Xeon).", "r²SCAN single point with band energies, 4 runs (4 atoms, 196 k-points): from 9 s (bands at 30 k-points) to 19 s (bands at 25 k-points) on 4 vCPUs (Intel Xeon), summing to 54 s.", "r²SCAN+SOC single point with band energies (4 atoms, 108 k-points, with a search for the band edges over many further k-points): 8 s on 16 vCPUs (Intel Xeon).", "Together these used 6.9 vCPU-minutes."]}}